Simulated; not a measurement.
{"formula": "LaWO4Br", "space_group": "C2/m", "property": "orbital make-up of the electronic states", "method": {"name": "r²SCAN, with Löwdin's projections of the states", "program": "our DFT code", "known_error": "In our tests on 61 crystals, our DFT code and VASP agreed within 0.05 eV on a centre and 1 point on a share nine times in ten, but another choice of orbitals often changes a share by 10 to 60% of itself, and typically moves a centre by 0.1 eV, or by 0.3 for an early metal's d and 0.7 for a metal's p."}, "notes": ["Our DFT code projects the states on free atoms' orbitals, made orthogonal by Löwdin's method, and our own script averages over energy, so counts and shares are approximate.", "A shell's centre is the mean energy of the middle 80% of its filled states, over all its element's atoms, and its marks are the means around their 10% and 90% points. Its count includes its share of the bonds, so a formally empty shell has one too.", "What a shell has below the lowest energy that is counted, as in the 2s bands of N, O and F, is left out, so its count can be short.", "Energies are from the valence-band top, and states are counted down to −12 eV. A shell may have gaps between its marks, so its centre is a mean and needn't be a level. Weight in a distant band can pull a mark far out, and the centre too.", "The shares of the highest filled and the lowest empty state are means over any states that are degenerate with them. Those within 0.3 eV can differ, since a flatter band nearby can outweigh that state.", "The rest of the states lies in shells that aren't named, such as most elements' outer s, or in no orbital, as between the atoms. Most metals' empty p shells aren't projected on, so their neighbours' counts and shares take in part of that weight.", "The d shell of La is wide enough to take in part of the neighbours' states, so its weight in the filled states can be too high.", "The f shell of La is empty in the free atom, so its count is mixed in from other states, and its weight in the filled states depends much on the projection.", "r²SCAN puts the empty f levels of La too low, so their share of the lowest empty states can be too high.", "These states are calculated without spin–orbit coupling, which would split Br 4p and W 5d.", "The remaining notes are on the crystal's structure and ground state.", "In a wide-gap oxide of Ti, V, Nb, Ta, Mo or W, the gap in r²SCAN is typically 0 to 15% below the measured edge of absorption, by our tests."], "values": {"filled_shells": {"La 5d": {"electrons_per_atom": 1.1, "centre_eV": -3.6, "lower_mark_eV": -5.6, "upper_mark_eV": -1.1}, "La 4f": {"electrons_per_atom": 0.2, "centre_eV": -2.71, "lower_mark_eV": -5.1, "upper_mark_eV": -0.8}, "W 5d": {"electrons_per_atom": 3.1, "centre_eV": -5.09, "lower_mark_eV": -5.7, "upper_mark_eV": -4.3}, "O 2p": {"electrons_per_atom": 4.7, "centre_eV": -3.57, "lower_mark_eV": -5.4, "upper_mark_eV": -2.1}, "Br 4p": {"electrons_per_atom": 5.4, "centre_eV": -1.09, "lower_mark_eV": -2.2, "upper_mark_eV": -0.4}}, "shares_within_0.3_eV_of_the_valence_band_top_percent": {"Br 4p": 91, "La 5d": 4, "La 4f": 2, "O 2p": 1, "the rest": 2}, "shares_within_0.3_eV_of_the_conduction_band_bottom_percent": {"W 5d": 45, "O 2p": 19, "La 5d": 15, "La 4f": 15, "Br 4p": 1, "the rest": 4}, "shares_of_the_highest_filled_state_percent": {"Br 4p": 91, "La 5d": 4, "La 4f": 2, "O 2p": 1, "the rest": 1}, "shares_of_the_lowest_empty_state_percent": {"W 5d": 47, "La 5d": 29, "O 2p": 16, "Br 4p": 3, "La 4f": 3, "the rest": 3}}, "structure": {"cell": {"a": 10.859, "b": 7.574, "c": 7.165, "beta": 106.24}, "sites": [["La", "4i", 0.2314, 0, 0.1297], ["W", "4i", 0.3656, 0, 0.739], ["O", "4i", 0.3002, 0, 0.4842], ["O", "4i", 0.4653, 0, 0.2027], ["O", "8j", 0.1904, 0.3168, 0.1489], ["Br", "4i", 0.0168, 0, 0.7534]], "relaxed_in": "r²SCAN", "starting_structure": "a calculated one from the Alexandria database"}, "ground_state": {"method": "r²SCAN", "program": "our DFT code", "energy_above_hull_meV_per_atom": 0, "magnetic_order": "none"}, "run_times": {"this_property": ["Our DFT code, r²SCAN single point with density of states (14 atoms, 4×4×4 k-mesh, 648-point k-mesh for the density of states): 40 s on 16 vCPUs (Intel Xeon)."]}}